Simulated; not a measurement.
{"formula": "ZnPbP14", "space_group": "Pnma", "property": "electric field gradients and quadrupole couplings", "method": {"name": "r²SCAN", "program": "dft", "known_error": "In our tests on 74 crystals, 83 quadrupole couplings of various elements lay typically 10% from the measured ones, and within 25% four times in five, though small ones can be far off."}, "notes": ["The gradients are for atoms at rest. Vzz is the tensor's principal value of largest size. A coupling is the size of eQVzz/h, for the isotope's tabulated quadrupole moment Q (Stone, IAEA, INDC(NDS)-0833, 2021). A site's number counts its element's sites in the structure's order.", "Spin–orbit coupling is left out, which can move the gradients at and beside Pb. In our tests it moved some heavy elements' by next to nothing, and Bi's in Bi₂Se₃ by over half.", "We haven't compared a gradient at Pb with measurement, so the known error doesn't cover it."], "caution": "Some of these results are doubtful; see the notes after them.", "structure": {"cell": {"a": 12.962, "b": 9.836, "c": 10.756}, "sites": [["Zn", "4c", 0.1738, 0.25, -0.0058], ["Pb", "4c", 0.32, 0.25, 0.5869], ["P", "4c", 0.0277, 0.25, 0.8465], ["P", "4c", 0.0932, 0.25, 0.3944], ["P", "4c", 0.3168, 0.25, 0.8489], ["P", "4c", 0.4504, 0.25, 0.2229], ["P", "8d", 0.024, 0.5779, 0.8515], ["P", "8d", 0.0575, 0.0832, 0.7144], ["P", "8d", 0.0864, 0.5778, 0.4097], ["P", "8d", 0.143, 0.055, 0.1248], ["P", "8d", 0.185, 0.079, 0.3208]], "relaxed_in": "r²SCAN", "starting_structure": "a calculated one from the Materials Project"}, "values": {"sites": {"Zn": {"Vzz_1e21_V_per_m2": 2.57, "asymmetry": 0.93, "Vzz_axis": "at 84° to its shortest bond (to P)", "isotope": "67Zn", "quadrupole_coupling_size_MHz": 7.6, "highest_NQR_line_MHz": 2.03}, "Pb": {"Vzz_1e21_V_per_m2": -34.0, "asymmetry": 0.07}, "P1": {"Vzz_1e21_V_per_m2": -7.89, "asymmetry": 0.57}, "P2": {"Vzz_1e21_V_per_m2": -9.41, "asymmetry": 0.32}, "P3": {"Vzz_1e21_V_per_m2": -7.4, "asymmetry": 0.56}, "P4": {"Vzz_1e21_V_per_m2": -9.74, "asymmetry": 0.26}, "P5": {"Vzz_1e21_V_per_m2": -9.94, "asymmetry": 0.14}, "P6": {"Vzz_1e21_V_per_m2": -9.07, "asymmetry": 0.19}, "P7": {"Vzz_1e21_V_per_m2": -9.04, "asymmetry": 0.22}, "P8": {"Vzz_1e21_V_per_m2": 9.01, "asymmetry": 0.89}, "P9": {"Vzz_1e21_V_per_m2": -9.99, "asymmetry": 0.13}}}, "ground_state": {"method": "r²SCAN", "program": "dft", "energy_above_hull_meV_per_atom": 0, "magnetic_order": "none"}, "notes_on_the_results": {"notes": ["Where the asymmetry is near 1, Vzz's sign and axis say little.", "The remaining notes are on the crystal's structure and ground state.", "Learned potentials relaxed some other structures of this formula and put them higher, and DFT didn't calculate them, so one may still be lower.", "Spin–orbit coupling narrows the gap in r²SCAN little, if at all. In our tests on such compounds of Pb, Bi or Po, that gap was typically 20 to 30% narrower than HSE06's, which may itself be too wide."]}, "run_times": {"this_property": ["r²SCAN single point with electric field gradients (64 atoms, 36 k-points): 67 s on 16 vCPUs (Intel Xeon)."]}}